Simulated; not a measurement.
{"formula": "Ba2ZnUO6", "space_group": "Fm-3m", "property": "barrier to an ion's migration", "of": {"ion": "Zn", "charge": 2, "mechanism": "interstitial", "path": "the easiest"}, "method": {"name": "r²SCAN in a supercell, on paths from nudged elastic bands in the learned potential PET-OMat", "program": "The DFT code, with UPET 0.3.1 and ASE 3.30 for the paths", "known_error": "For insulators' own interstitials we have compared only four barriers with measurements, and plain r²SCAN was 0.2 to 0.4 eV too low for F in three fluorites, and 0.06 for Ag in AgBr."}, "notes": ["The barrier is the least energy, above the lowest form of one isolated interstitial, at which the hops that were found join into an endless path. The energy to make the interstitial, its binding to other defects, and zero-point motion are left out.", "The supercell has 80 atoms and repeats every 11.9 Å, with the crystal's lattice held. The interstitial is made by adding Zn²⁺, against a uniform background charge, so no polaron goes with it.", "The potential's own figures, the hops' lengths and the size corrections come from structures that the learned potential PET-OMat relaxed and DFT didn't. The potential was trained on PBE, and has no notion of charge.", "Each energy has its own size correction, for the strain between the defect and its periodic copies, which the potential finds in a cell of 320 atoms.", "The search follows a limited number of forms and hops, and can miss a lower path.", "Fixed settings of the search for hops, unless a run says otherwise: BFGS relaxes the defect's forms to 0.015 eV/Å or for 150 steps, whichever comes first. Each hop is first relaxed halfway along, in up to 5 of the roomiest ways past the atoms in between. Only hops that may bear on a barrier, and a few more, get a band, by one of those ways. Another way gets one only if its middle lies below that band's top, so a lower way can be missed. A band starts with 5 to 9 images between its ends, and has springs of 1 eV/Å² and the improved tangent. FIRE moves it to 0.3 eV/Å or for 25 steps, and then, with its top image climbing and looser limits for the others, to 0.04 eV/Å or for 80 steps. A band that passes a resting place is split there. A top image that hasn't settled is then moved on its own, by BFGS. A hop is given up if its ends relax to other places, if over 0.12 eV/Å is left on its top image, or if an atom jumps over 2.2 Å between images. In a larger cell BFGS relaxes each form and saddle to 0.01 eV/Å or for 110 steps, with a saddle kept from moving along its unstable mode, or along its band if none is found. It counts as lost there if its fastest atom's distance to one of its 4 nearest neighbours changes by over 0.3 Å. Any band still running 120 minutes into the search is stopped, and so is any relaxation at 180 minutes.", "Fixed settings of the denser bands in PET-OMat: up to 12 hops that still have no saddle, and may decide the easiest path or the barrier that was asked for, get such bands from two starts, and keep the lower. Those have 7 to 35 images between their ends, whatever number the run has set, and springs of 5 eV/Å². FIRE moves them whole for up to 250 steps, and only then do their top images climb, by BFGS. They are given up 220 minutes into the search, and in this potential the search's other two limits on time are 180 minutes longer than usual.", "Fixed settings of DFT's correction of a hop: it takes up to 10 quasi-Newton steps, which start from the potential's force constants and move no atom over 0.2 Å. They end once the next is predicted to change the energy by under 0.02 eV, or 0.06 after the last that is allowed, and that change is added. A saddle whose first forces reach 0.15 eV/Å (rms) is also tested by a step off it, if any step is left.", "The values leave out spin–orbit coupling.", "The remaining notes are on the crystal's structure and ground state.", "Where empty 5f levels set the gap, that in r²SCAN can be far narrower than a hybrid functional's, and we haven't tested it against measurement.", "With spin–orbit coupling a gap in r²SCAN is usually too narrow, so it needn't be nearer the real one than the gap without."], "caution": "Some of these results are doubtful; see the notes after them.", "values": {"barrier_eV": 0.42, "path_crosses_the_crystal": "in all three directions", "hops_calculated_in_DFT": [{"between": "form A and form B", "atoms_move_by_Å": [2.35, 1.17], "saddle_above_the_lowest_form_eV": 0.42}, {"between": "form B and form B", "length_Å": 2.96, "direction": "along ⟨110⟩", "saddle_above_the_lowest_form_eV": 0.42}], "energy_above_the_lowest_form_eV": {"form A": 0.0, "form B": 0.4}, "neighbours_of_the_ion_that_moves_farthest": {"at_the_limiting_saddle": "3 O at 1.85 to 1.97 Å, 1 more O at 2.42 Å and 2 Ba at 2.72 Å", "nearest_other_atom_there": "Zn at 2.84 Å", "nearest_O_there_had_they_not_moved": "1.82 to 2.25 Å"}, "size_correction_in_the_barrier_eV": 0.07, "by_the_learned_potential_alone": {"barrier_eV": 0.47, "energies_along_the_limiting_hop_without_size_correction_eV": [0.0, 0.05, 0.08, 0.07, 0.01, 0.05, 0.07, 0.1, 0.09, 0.21, 0.32, 0.4, 0.37], "limiting_hop_bows_by_Å": 0.6}}, "structure": {"cell": {"a": 8.398}, "sites": [["Ba", "8c", 0.25, 0.25, 0.25], ["Zn", "4a", 0, 0, 0], ["U", "4b", 0.5, 0.5, 0.5], ["O", "24e", 0.2523, 0, 0]], "relaxed_in": "r²SCAN", "starting_structure": "a calculated one from the Materials Project"}, "ground_state": {"method": "r²SCAN", "program": "dft", "energy_above_hull_meV_per_atom": 5, "magnetic_order": "none"}, "notes_on_the_results": {"notes": ["As the potential relaxes it, without DFT, the interstitial can rest in several forms. Form A is a pair of Zn atoms 2.34 Å apart, in place of one on a site of Zn. Form B, which is 0.47 eV higher, is at (0.25, 0.25, 0.50), with 4 O at 1.99 to 2.04 Å, 2 Ba at 2.72 Å and 2 U at 2.96 Å.", "In the potential, and before any correction for the cell's size, the limiting hop has a resting place on the way, 0.39 eV below the saddle.", "On the potential's interstitial and saddle, r²SCAN found forces of 0.18 eV/Å (rms). Relaxing them in r²SCAN moved atoms by up to 0.11 Å. That took 1 step for the interstitial and 2 steps for the saddle.", "Of 4 candidate hops, the potential has a finished band for 3. The search dropped 1 of the 4 beforehand, for lying over about 5 eV halfway or for sliding to another resting place. With no correction for the cell's size, it has the limiting hop's top at 0.40 eV. The lowest hop that this calculation left to the potential is one from form A to form A, in which the interstitial only turns in place, 2 atoms moving by 1.12 and 1.12 Å, with its top at 0.07 eV.", "To the potential this lattice is squeezed, with a mean pressure of 3.9 GPa, which can shift its own values.", "In the supercell the potential has 0.40 eV for the saddle that limits its own easiest path, and on the same structures, with no atom moved, a second potential, MACE-MPA-0, has 0.37 eV."]}, "run_times": {"this_property": ["The learned potential PET-OMat, relaxations and nudged elastic bands for an interstitial's hops, then single points of the smaller cell in MACE-MPA-0 (81 atoms, at least 3 paths, minima and saddles relaxed again with 321 atoms): 22 min on 16 vCPUs (AMD EPYC).", "The learned potential PET-OMat, finite-difference Hessian to precondition DFT's steps, 4 runs (81 atoms): 48 to 54 s each on 4 vCPUs (AMD EPYC), summing to 3.4 min.", "r²SCAN single point, 12 runs (81 atoms, 1 k-point, charged cell): 24 to 41 s each on 4 vCPUs (AMD EPYC), summing to 6.5 min.", "Together these used 6.5 vCPU-hours."]}}